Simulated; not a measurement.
{"film": "amorphous In–Ga–Zn oxide (In:Ga:Zn = 1:1:4)", "defect": "one added H", "method": "Plane-wave PAW DFT in VASP 6.6.1, with the potentials In_d, Ga_d_GW, Zn, O and H, at 450 eV, in a periodic amorphous cell of about 72 metal atoms, made self-consistent at the one k-point (¼, ¼, ¼). Each run begins with a rough one in PBEsol, which in a charged cell gives a BRMIX warning, as it starts from neutral atoms. Every run is a single point at a structure that r²SCAN relaxed in our DFT code, in a cell that a learned potential had quenched. A defect's structure is a minimum from a search about one site. It needn't be the lowest there, nor its charge the stable one. The cell has one defect for about 100 O, and a uniform background cancels any charge. Its O are matched to the perfect film's by the least movement, which also names any vacant site, and a distance from the defect is from the nearest of that site and its H. r²SCAN and LAK are meta-GGAs, and HSE06 is a screened hybrid. A shift is a core electron's binding energy, as XPS sees it, less its element's mean in the perfect cell. An initial-state shift has no hole, and is that of the depth of r²SCAN's 1s level, for the metals too. A shift with the hole comes from the cost in total energy of taking an electron from one atom's O 1s, In 3d, Ga 2p or Zn 2p shell and out of the cell, while the valence electrons relax, without spin, and the atoms and the other core electrons are held. That cost less the 1s level's depth is set against its mean over eight O, or two atoms of that metal, drawn at random from the perfect cell, and the difference is added to the initial-state shift. A defect's cell is aligned with the perfect one on the levels of the half of the atoms that lie furthest from the defect. The atoms described are any hydroxyl's O, the nearest metal to any H on metal and, where electrons are trapped, the nearby metal or pair of metals whose spheres gain most s electrons in r²SCAN. Beside an H, those must also match the metals that hold the electrons in our DFT code. If that leaves no O or no metal, the most changed one is added, which is that within 4 Å whose 1s level the defect moves most, up or down. In, Ga and Zn count as bonded to O within 2.65, 2.35 and 2.5 Å, and to H within 2.45, 2.2 and 2.25, and H to O within 1.3.", "film's_making": "The film is modelled by 6 cubic, periodic and stoichiometric cells of 156 atoms, with no surface and no hydrogen of their own. A learned potential cooled each from a melt, at 10 K/ps from 1,900 to 700 K, at no pressure. 2 more of this film's cells were dropped for beginning to crystallise. r²SCAN relaxed the cells to zero pressure, though a cube keeps a shear stress of about 1 GPa, and aged them: it put a vacancy (neutral, and +2) or a proton at each O, or a hydride beside each metal atom, relaxed, undid that and relaxed again, and kept any form that was over 0.04 eV lower with no O–O or metal–metal bond. A wider search can still find lower ones. A sputtered or ALD film isn't made so, and its structure may differ.", "known_errors": "An initial-state shift can have the wrong sign beside a defect: in our first 450 or so defects, r²SCAN's hole added 0.4 to 1.0 eV at a hydroxyl, and took 0.3 to 1.0 eV from a metal with trapped electrons, 0.2 ± 0.1 from a hydride's metal and 0.1 ± 0.2 from an O beside a vacancy. Beside a charged defect that was alone, with no free carriers, the shifts would be roughly 0.2 eV higher for each positive charge and lower for each negative one, which can be 100% of them, and that isn't added. The few drawn atoms leave the zero of the shifts with a hole unsure by about 0.04 eV, or 8% of a shift of 0.5 eV. In five defects' cells, a cutoff of 600 eV or four k-points moved r²SCAN's shifts by at most 0.01 eV, or 2% of their mean size. Between gases, such shifts were within about 5% of those of PySCF with all electrons, though each metal had only two or three gases. No larger cell was tried, and no second code has repeated a film.", "lab_check": "Against hydroxyls' measured O 1s shifts in eight crystalline hydroxides and oxyhydroxides, r²SCAN's were 14% (0.16 eV) off on average, mostly too small, which passes our bar of 25%. LAK's and HSE06's were 12% off. In amorphous InGaZnO₄, ZnGa₂O₄ and ZnAl₂O₄, seven separations of O 1s from a metal's line, less the same in that metal's own oxide, were 92% (0.23 eV) off in r²SCAN, which misses that bar, though the sources themselves scatter by 0.1 to 0.3 eV. The shifts of metal–metal bonds in GaSe and InSe had the right sign and were 33% too small, but are too few for a test. No shift at a vacancy or a hydride was checked.", "series": "XPS shifts: added H atoms in amorphous In–Ga–Zn oxide (In:Ga:Zn = 1:1:4)", "cell": {"name": "cell 3, site 145, from a search of the whole cell", "atoms_with_no_defect": "In12 Ga12 Zn48 O84", "side_Å": 12.46, "film's_density_g/cm³": 5.7}, "charge": "−1", "hydrogen_is": "a hydroxyl", "atoms_within_4_Å_of_the_defect_or_described_below,_by_their_numbers_in_this_cell,_xyz_in_Å": "H 156: 0.00 0.00 0.00; O 154: 0.65 -0.58 0.46; O 145: -1.01 1.50 -0.71; Zn 42: -0.43 -2.42 0.36; Zn 46: 0.87 0.22 2.32; Zn 58: 2.43 -0.32 -0.49; O 134: -2.12 -1.72 -0.22; Zn 27: -0.47 2.57 0.87; O 92: -0.66 1.42 2.52; Ga 12: -2.85 1.32 -0.78; Zn 68: -0.32 2.32 -2.31; O 79: 2.15 -1.35 -2.10; Zn 49: -2.34 -1.38 -2.00; O 111: 2.98 1.46 -0.82; O 72: -1.08 -2.38 2.20; Zn 66: 0.80 -0.76 -3.46; O 138: 2.72 1.07 2.16; O 77: -3.52 0.63 0.78; O 98: -0.87 -1.78 -3.22; Zn 35: 2.63 2.60 0.86; O 141: 0.78 1.15 -3.54; In 7: -3.05 -1.64 1.63; Zn 45: 1.70 -3.10 -1.52; O 89: 1.02 3.68 0.68; Zn 48: -2.69 1.63 2.30; O 151: 0.04 -3.88 -0.83; O 144: 3.69 -1.28 0.74; In 9: -5.81 -2.13 2.51", "about_this_form": ["Unlike most, this form came from a search of the whole cell, and its H lies within 3.5 Å of the site.", "In r²SCAN this form's highest filled level lies over the conduction edge or within 0.3 eV of it, so in a larger cell the band may take its electrons.", "Its H is bonded as at charge +1, and metals nearby trap the two further electrons. Except in Ga-rich films with no In, such forms nearly always lie over their site's form at +1 in HSE06, even with the Fermi level at the conduction edge."], "atoms": [{"line": "O 1s of atom 154", "is": "a hydroxyl's O", "neighbours_(and_how_many_O_each_metal_has)": "Zn at 2.03 Å (4 O), Zn at 2.04 Å (4 O), Zn at 2.14 Å (4 O); H at 0.985 Å", "from_the_defect_Å": 0.98, "in_the_perfect_film": "Zn at 1.94 Å (4 O), Zn at 1.94 Å (4 O), Zn at 1.94 Å (4 O), Zn at 2.27 Å (5 O)", "moved_from_there_Å": 0.83, "initial-state_shift_in_r²SCAN_eV": 1.04, "of_which_the_change_from_the_perfect_film_eV": 1.4, "shift_with_the_hole_eV": {"r²SCAN": 1.59, "LAK": 1.72, "HSE06": 1.64}}, {"line": "In 3d of atom 7", "is": "a metal with a share of the trapped electrons", "neighbours": "O at 2.07, 2.18, 2.41, 2.46 and 2.55 Å; nearest metal In at 2.94 Å", "from_the_defect_Å": 3.82, "in_the_perfect_film": "O at 2.05, 2.10, 2.12, 2.14 and 2.23 Å; nearest metal Zn at 2.95 Å", "moved_from_there_Å": 0.53, "s_electrons_gained_in_r²SCAN": 0.14, "initial-state_shift_in_r²SCAN_eV": -0.01, "of_which_the_change_from_the_perfect_film_eV": -0.01, "shift_with_the_hole_eV": {"r²SCAN": -0.66, "LAK": -0.69, "HSE06": -0.76}}, {"line": "In 3d of atom 9", "is": "a metal with a share of the trapped electrons", "neighbours": "O at 2.05, 2.13, 2.18 and 2.19 Å; nearest metal Zn at 2.84 Å", "from_the_defect_Å": 6.68, "in_the_perfect_film": "O at 2.00, 2.06, 2.17, 2.17 and 2.29 Å; nearest metal Zn at 2.67 Å", "moved_from_there_Å": 0.39, "s_electrons_gained_in_r²SCAN": 0.07, "initial-state_shift_in_r²SCAN_eV": 0.05, "of_which_the_change_from_the_perfect_film_eV": -0.02, "shift_with_the_hole_eV": {"r²SCAN": -0.45, "LAK": -0.52, "HSE06": -0.52}}], "other_atoms_within_4_Å": {"columns": "the atom (and its neighbours), its distance from the defect in Å, its initial-state shift in r²SCAN, and the change in that from the perfect film, in eV", "rows": ["O 145 (GaZn2) 1.94 0.22 0.19", "Zn 42 (4 O) 2.48 0.01 0.29", "Zn 46 (4 O) 2.48 0.57 0.25", "Zn 58 (4 O) 2.50 -0.12 0.29", "O 134 (InZn2) 2.73 -0.87 -0.25", "Zn 27 (4 O) 2.75 -0.09 0.00", "O 92 (Zn4) 2.97 0.23 -0.18", "Ga 12 (4 O) 3.23 -0.04 -0.11", "Zn 68 (4 O) 3.29 -0.06 0.13", "O 79 (Zn4) 3.29 0.13 0.13", "Zn 49 (4 O) 3.37 -0.27 -0.17", "O 111 (Zn4) 3.42 -0.41 0.05", "O 72 (InZn3) 3.42 -0.24 -0.01", "Zn 66 (4 O) 3.63 -0.07 0.12", "O 138 (GaZn3) 3.64 0.54 0.12", "O 77 (InGaZn2) 3.66 0.24 -0.50", "O 98 (InZn3) 3.78 0.50 0.10", "Zn 35 (5 O) 3.80 -0.28 0.00", "O 141 (Zn4) 3.80 -0.27 0.07", "Zn 45 (4 O) 3.85 0.31 0.11", "O 89 (GaZn3) 3.88 -0.38 0.00", "Zn 48 (5 O, was 4 O) 3.89 0.23 -0.29", "O 151 (Zn4) 3.97 0.33 0.23", "O 144 (InZn3) 3.97 0.37 0.32"]}, "initial-state_shifts_in_r²SCAN_of_the_cell's_83_O_other_than_a_hydroxyl's": {"mean_change_from_the_perfect_film_of_the_13_within_4_Å_eV": 0.02, "greatest_eV": {"here": 0.67, "at_the_same_sites_in_the_perfect_film": 0.78}, "number_over_+0.8_eV": {"here": 0, "at_the_same_sites_in_the_perfect_film": 0}}, "rough_addition_to_the_shifts_beside_the_defect_if_it_were_alone,_with_no_background_or_free_carriers,_as_a_point_charge_in_the_film's_calculated_static_permittivity_eV": -0.23, "mean_seconds_for_one_hole_on_16_vCPUs,_with_the_last_two_starting_from_r²SCAN's_orbitals": {"the start in PBEsol": 244, "r²SCAN": 368, "LAK": 510, "HSE06": 2684}, "run_times": ["r²SCAN ground state, with core levels and field gradients, in VASP, 2 runs (156 to 157 atoms): 456 to 565 s each on 16 vCPUs (AMD EPYC).", "single points with a core hole in r²SCAN, then LAK, then HSE06, in VASP, 3 runs (157 atoms): 3,492 to 4,197 s each on 16 vCPUs (AMD EPYC).", "LAK ground state, with core levels and field gradients, in VASP (157 atoms): 911 s on 16 vCPUs (Intel Xeon).", "HSE06 ground state, with core levels and field gradients, in VASP (157 atoms): 3,398 s on 16 vCPUs (Intel Xeon)."]}